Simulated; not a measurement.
{"material": "amorphous Si₀.₆Zn₀.₄O₀.₉₇N₀.₄₂ on GaN", "family": "amorphous insulators on GaN and silicon carbide", "design": {"channel": "GaN", "host": "Si", "guest": "Zn", "share": 0.4, "nitrogen": 0.3}, "what": "one periodic stack of amorphous Si₀.₆Zn₀.₄O₀.₉₇N₀.₄₂ and GaN(0001), with two interfaces", "formula": "Ga120Zn23H18N146O61Si34", "method": "Quenched from the melt with the learned potential PET-MAD, and partly relaxed in r²SCAN with the channel's inner planes held. The barriers use this stack's line-up, HSE06 edges for the channel, and dielectric-dependent PBE0 edges for the vibrating glass. The channel is two mirrored halves, whose backs are capped with hydrogen and face each other across a gap.", "check_against_measurements": {"summary": "Barriers for holes were compared with 18 photoemission values from three groups, mostly of simple oxides on GaN. A change of insulator within one group's values was 0.63 eV off, against 1.03 eV for predicting no change, but among the metal oxides alone it was hardly better than predicting no change. Barriers for electrons failed the same check (1.6 eV off, no better than no change), and oxynitrides, the interface's own dipole and the other properties are unchecked.", "properties": {"barrier for holes": {"bar": "missed, with an error in a change of 0.63 eV, where 0.5 was allowed and predicting no change gives 1.03", "least_change_taken_as_resolved": "0.65 eV"}}, "failed": {"barrier for electrons": "an error in a change of 1.63 eV, against a bar of 0.50 and 1.60 for predicting no change"}}, "known_limit": "Against 12 measured cases on GaN and SiC, ten of this method's conduction edges were within about 0.8 eV, as often high as low. MgO's was about 3 eV too low, and that of an oxide of Al and Ti 1.5 eV too high. So a change in the barrier for electrons between insulators was no better than predicting none.", "caveats": ["By our own rule, a cell is partly crystallised if its cations' strongest Bragg peak is over half a perfect crystal's. Glassy ones have 0.15 to 0.4 of it, and some lie between.", "The hybrid's gaps of these glasses can miss those of real films by about 2 eV either way. Silica's is 9.9 eV against a measured 8.9 (Afanas'ev and Stesmans, 2000), and MgO's barriers on GaN are 2.3 eV for holes and 0.1 for electrons, against a measured 1.2 and 2.8 (Supardan and colleagues, 2019)."], "against_photoemission": "This very pair wasn't compared. In the check's SiO₂ on GaN, the barrier for holes is within 0.1 eV of the median of 2 series of measurements (whose values span 1.2 eV). Nitrogen moves the valence edge, and this design may miss by another amount.", "quench_ps": 13.8, "partly_crystallised": false, "strongest_bragg_peak_of_the_cations": 0.187, "barriers_ev": {"electrons": 2.32, "holes": -0.109}, "r2scan_gap_at_one_k_point_ev": 0.925, "largest_force_left_ev_angstrom": 0.074, "structure_from_learned_potential": {"lattice_angstrom": [[9.567, 5.524, 0.0], [-9.567, 5.524, 0.0], [0.0, 0.0, 48.593]], "sites_fractional": [["Ga", 0.0007, 0.5077, 0.5788], ["Ga", 0.1664, 0.8353, 0.5772], ["Ga", 0.9976, 0.0062, 0.5789], ["Ga", 0.1663, 0.3379, 0.5761], ["Ga", 0.3284, 0.6668, 0.5767], ["Ga", 0.3325, 0.1662, 0.5745], ["Ga", 0.497, 0.4993, 0.5749], ["Ga", 0.663, 0.8317, 0.5783], ["Ga", 0.4983, 0.0006, 0.5767], ["Ga", 0.6661, 0.3369, 0.5786], ["Ga", 0.8294, 0.6682, 0.5756], ["Ga", 0.8359, 0.1735, 0.577], ["N", 0.163, 0.6692, 0.5629], ["N", 0.333, 0.9997, 0.5628], ["N", 0.164, 0.1676, 0.5641], ["N", 0.3303, 0.5018, 0.5631], ["N", 0.4986, 0.8343, 0.5647], ["N", 0.5011, 0.3316, 0.5633], ["N", 0.6661, 0.6695, 0.5628], ["N", 0.8301, 0.0015, 0.5649], ["N", 0.6663, 0.1699, 0.5656], ["N", 0.8308, 0.5012, 0.5644], ["N", 0.998, 0.8385, 0.566], ["N", 0.0014, 0.3421, 0.564], ["Ga", 0.1659, 0.6666, 0.5237], ["Ga", 0.3333, 0.9992, 0.5233], ["Ga", 0.1657, 0.1664, 0.5237], ["Ga", 0.3327, 0.5004, 0.5234], ["Ga", 0.5, 0.8332, 0.5242], ["Ga", 0.501, 0.3332, 0.5234], ["Ga", 0.6667, 0.6675, 0.5233], ["Ga", 0.8327, 0.9997, 0.5244], ["Ga", 0.6666, 0.1674, 0.5244], ["Ga", 0.8334, 0.4997, 0.5241], ["Ga", 0.0003, 0.8346, 0.5244], ["Ga", 0.0005, 0.3353, 0.5239], ["N", 0.0, 0.5, 0.5108], ["N", 0.1667, 0.8333, 0.5108], ["N", 0.0, 0.0, 0.5108], ["N", 0.1667, 0.3333, 0.5108], ["N", 0.3333, 0.6667, 0.5108], ["N", 0.3333, 0.1667, 0.5108], ["N", 0.5, 0.5, 0.5108], ["N", 0.6667, 0.8333, 0.5108], ["N", 0.5, 0.0, 0.5108], ["N", 0.6667, 0.3333, 0.5108], ["N", 0.8333, 0.6667, 0.5108], ["N", 0.8333, 0.1667, 0.5108], ["Ga", 0.0, 0.5, 0.4705], ["Ga", 0.1667, 0.8333, 0.4705], ["Ga", 0.0, 0.0, 0.4705], ["Ga", 0.1667, 0.3333, 0.4705], ["Ga", 0.3333, 0.6667, 0.4705], ["Ga", 0.3333, 0.1667, 0.4705], ["Ga", 0.5, 0.5, 0.4705], ["Ga", 0.6667, 0.8333, 0.4705], ["Ga", 0.5, 0.0, 0.4705], ["Ga", 0.6667, 0.3333, 0.4705], ["Ga", 0.8333, 0.6667, 0.4705], ["Ga", 0.8333, 0.1667, 0.4705], ["N", 0.1667, 0.6667, 0.4573], ["N", 0.3333, 1.0, 0.4573], ["N", 0.1667, 0.1667, 0.4573], ["N", 0.3333, 0.5, 0.4573], ["N", 0.5, 0.8333, 0.4573], ["N", 0.5, 0.3333, 0.4573], ["N", 0.6667, 0.6667, 0.4573], ["N", 0.8333, 1.0, 0.4573], ["N", 0.6667, 0.1667, 0.4573], ["N", 0.8333, 0.5, 0.4573], ["N", 0.0, 0.8333, 0.4573], ["N", 1.0, 0.3333, 0.4573], ["Ga", 0.1667, 0.6667, 0.4171], ["Ga", 0.3333, 1.0, 0.4171], ["Ga", 0.1667, 0.1667, 0.4171], ["Ga", 0.3333, 0.5, 0.4171], ["Ga", 0.5, 0.8333, 0.4171], ["Ga", 0.5, 0.3333, 0.4171], ["Ga", 0.6667, 0.6667, 0.4171], ["Ga", 0.8333, 1.0, 0.4171], ["Ga", 0.6667, 0.1667, 0.4171], ["Ga", 0.8333, 0.5, 0.4171], ["Ga", 0.0, 0.8333, 0.4171], ["Ga", 1.0, 0.3333, 0.4171], ["N", 0.0, 0.5, 0.4039], ["N", 0.1667, 0.8333, 0.4039], ["N", 0.0, 0.0, 0.4039], ["N", 0.1667, 0.3333, 0.4039], ["N", 0.3333, 0.6667, 0.4039], ["N", 0.3333, 0.1667, 0.4039], ["N", 0.5, 0.5, 0.4039], ["N", 0.6667, 0.8333, 0.4039], ["N", 0.5, 0.0, 0.4039], ["N", 0.6667, 0.3333, 0.4039], ["N", 0.8333, 0.6667, 0.4039], ["N", 0.8333, 0.1667, 0.4039], ["Ga", 0.0, 0.5, 0.3636], ["Ga", 0.1667, 0.8333, 0.3636], ["Ga", 0.0, 0.0, 0.3636], ["Ga", 0.1667, 0.3333, 0.3636], ["Ga", 0.3333, 0.6667, 0.3636], ["Ga", 0.3333, 0.1667, 0.3636], ["Ga", 0.5, 0.5, 0.3636], ["Ga", 0.6667, 0.8333, 0.3636], ["Ga", 0.5, 0.0, 0.3636], ["Ga", 0.6667, 0.3333, 0.3636], ["Ga", 0.8333, 0.6667, 0.3636], ["Ga", 0.8333, 0.1667, 0.3636], ["N", 0.1667, 0.6667, 0.3504], ["N", 0.3333, 1.0, 0.3504], ["N", 0.1667, 0.1667, 0.3504], ["N", 0.3333, 0.5, 0.3504], ["N", 0.5, 0.8333, 0.3504], ["N", 0.5, 0.3333, 0.3504], ["N", 0.6667, 0.6667, 0.3504], ["N", 0.8333, 1.0, 0.3504], ["N", 0.6667, 0.1667, 0.3504], ["N", 0.8333, 0.5, 0.3504], ["N", 0.0, 0.8333, 0.3504], ["N", 1.0, 0.3333, 0.3504], ["H", 0.3333, 1.0, 0.3294], ["H", 0.1667, 0.1667, 0.3294], ["H", 0.3333, 0.5, 0.3294], ["H", 0.5, 0.8333, 0.3294], ["H", 0.6667, 0.6667, 0.3294], ["H", 0.6667, 0.1667, 0.3294], ["H", 0.8333, 0.5, 0.3294], ["H", 0.0, 0.8333, 0.3294], ["H", 1.0, 0.3333, 0.3294], ["Ga", 0.0006, 0.4981, 0.0017], ["Ga", 0.1618, 0.8273, 0.9999], ["Ga", 0.9984, 0.9976, 0.0034], ["Ga", 0.1661, 0.3275, 0.0028], ["Ga", 0.3327, 0.6585, 0.0006], ["Ga", 0.3285, 0.1564, 0.9983], ["Ga", 0.5028, 0.4929, 0.9979], ["Ga", 0.6618, 0.833, 0.0008], ["Ga", 0.4903, 0.9904, 0.0021], ["Ga", 0.6634, 0.3289, 0.0057], ["Ga", 0.8364, 0.6657, 0.9971], ["Ga", 0.8352, 0.1641, 0.9984], ["N", 0.1673, 0.6634, 0.0137], ["N", 0.3275, 0.9929, 0.0143], ["N", 0.1682, 0.1628, 0.0144], ["N", 0.3364, 0.4933, 0.013], ["N", 0.494, 0.8277, 0.015], ["N", 0.4958, 0.3257, 0.0131], ["N", 0.6676, 0.6647, 0.011], ["N", 0.8296, 0.9985, 0.0137], ["N", 0.6646, 0.1602, 0.0108], ["N", 0.8308, 0.4965, 0.0129], ["N", 0.9969, 0.8289, 0.0136], ["N", 0.9975, 0.3304, 0.0137], ["Ga", 0.1679, 0.6674, 0.0536], ["Ga", 0.3317, 0.9992, 0.0538], ["Ga", 0.1677, 0.1662, 0.0541], ["Ga", 0.3345, 0.4998, 0.0535], ["Ga", 0.499, 0.8321, 0.0543], ["Ga", 0.4974, 0.3324, 0.0538], ["Ga", 0.6672, 0.6663, 0.0524], ["Ga", 0.8325, 0.9998, 0.0538], ["Ga", 0.6669, 0.1646, 0.0538], ["Ga", 0.8344, 0.5016, 0.054], ["Ga", 0.9998, 0.8323, 0.0536], ["Ga", 0.9996, 0.333, 0.0538], ["N", 0.0, 0.5, 0.0666], ["N", 0.1667, 0.8333, 0.0666], ["N", 0.0, 0.0, 0.0666], ["N", 0.1667, 0.3333, 0.0666], ["N", 0.3333, 0.6667, 0.0666], ["N", 0.3333, 0.1667, 0.0666], ["N", 0.5, 0.5, 0.0666], ["N", 0.6667, 0.8333, 0.0666], ["N", 0.5, 0.0, 0.0666], ["N", 0.6667, 0.3333, 0.0666], ["N", 0.8333, 0.6667, 0.0666], ["N", 0.8333, 0.1667, 0.0666], ["Ga", 0.0, 0.5, 0.1069], ["Ga", 0.1667, 0.8333, 0.1069], ["Ga", 0.0, 0.0, 0.1069], ["Ga", 0.1667, 0.3333, 0.1069], ["Ga", 0.3333, 0.6667, 0.1069], ["Ga", 0.3333, 0.1667, 0.1069], ["Ga", 0.5, 0.5, 0.1069], ["Ga", 0.6667, 0.8333, 0.1069], ["Ga", 0.5, 0.0, 0.1069], ["Ga", 0.6667, 0.3333, 0.1069], ["Ga", 0.8333, 0.6667, 0.1069], ["Ga", 0.8333, 0.1667, 0.1069], ["N", 0.1667, 0.6667, 0.1201], ["N", 0.3333, 1.0, 0.1201], ["N", 0.1667, 0.1667, 0.1201], ["N", 0.3333, 0.5, 0.1201], ["N", 0.5, 0.8333, 0.1201], ["N", 0.5, 0.3333, 0.1201], ["N", 0.6667, 0.6667, 0.1201], ["N", 0.8333, 1.0, 0.1201], ["N", 0.6667, 0.1667, 0.1201], ["N", 0.8333, 0.5, 0.1201], ["N", 0.0, 0.8333, 0.1201], ["N", 1.0, 0.3333, 0.1201], ["Ga", 0.1667, 0.6667, 0.1603], ["Ga", 0.3333, 1.0, 0.1603], ["Ga", 0.1667, 0.1667, 0.1603], ["Ga", 0.3333, 0.5, 0.1603], ["Ga", 0.5, 0.8333, 0.1603], ["Ga", 0.5, 0.3333, 0.1603], ["Ga", 0.6667, 0.6667, 0.1603], ["Ga", 0.8333, 1.0, 0.1603], ["Ga", 0.6667, 0.1667, 0.1603], ["Ga", 0.8333, 0.5, 0.1603], ["Ga", 0.0, 0.8333, 0.1603], ["Ga", 1.0, 0.3333, 0.1603], ["N", 0.0, 0.5, 0.1735], ["N", 0.1667, 0.8333, 0.1735], ["N", 0.0, 0.0, 0.1735], ["N", 0.1667, 0.3333, 0.1735], ["N", 0.3333, 0.6667, 0.1735], ["N", 0.3333, 0.1667, 0.1735], ["N", 0.5, 0.5, 0.1735], ["N", 0.6667, 0.8333, 0.1735], ["N", 0.5, 0.0, 0.1735], ["N", 0.6667, 0.3333, 0.1735], ["N", 0.8333, 0.6667, 0.1735], ["N", 0.8333, 0.1667, 0.1735], ["Ga", 0.0, 0.5, 0.2138], ["Ga", 0.1667, 0.8333, 0.2138], ["Ga", 0.0, 0.0, 0.2138], ["Ga", 0.1667, 0.3333, 0.2138], ["Ga", 0.3333, 0.6667, 0.2138], ["Ga", 0.3333, 0.1667, 0.2138], ["Ga", 0.5, 0.5, 0.2138], ["Ga", 0.6667, 0.8333, 0.2138], ["Ga", 0.5, 0.0, 0.2138], ["Ga", 0.6667, 0.3333, 0.2138], ["Ga", 0.8333, 0.6667, 0.2138], ["Ga", 0.8333, 0.1667, 0.2138], ["N", 0.1667, 0.6667, 0.227], ["N", 0.3333, 1.0, 0.227], ["N", 0.1667, 0.1667, 0.227], ["N", 0.3333, 0.5, 0.227], ["N", 0.5, 0.8333, 0.227], ["N", 0.5, 0.3333, 0.227], ["N", 0.6667, 0.6667, 0.227], ["N", 0.8333, 1.0, 0.227], ["N", 0.6667, 0.1667, 0.227], ["N", 0.8333, 0.5, 0.227], ["N", 0.0, 0.8333, 0.227], ["N", 1.0, 0.3333, 0.227], ["H", 0.3333, 1.0, 0.248], ["H", 0.1667, 0.1667, 0.248], ["H", 0.3333, 0.5, 0.248], ["H", 0.5, 0.8333, 0.248], ["H", 0.6667, 0.6667, 0.248], ["H", 0.6667, 0.1667, 0.248], ["H", 0.8333, 0.5, 0.248], ["H", 0.0, 0.8333, 0.248], ["H", 1.0, 0.3333, 0.248], ["O", 0.2585, 0.0597, 0.871], ["Si", 0.1026, 0.6454, 0.7854], ["Si", 0.4353, 0.2498, 0.8128], ["Zn", 0.3889, 0.4952, 0.7959], ["O", 0.8722, 0.6101, 0.8512], ["O", 0.14, 0.5612, 0.8076], ["Zn", 0.9855, 0.8683, 0.9429], ["Si", 0.1813, 0.9634, 0.7887], ["Si", 0.8429, 0.5264, 0.6291], ["O", 0.3038, 0.0147, 0.7085], ["O", 0.2957, 0.0948, 0.8075], ["O", 0.8502, 0.7153, 0.6991], ["O", 0.1568, 0.3103, 0.6148], ["O", 0.2889, 0.6565, 0.6134], ["Si", 0.7001, 0.7479, 0.7929], ["Zn", 0.3412, 0.3383, 0.6295], ["Si", 0.333, 0.0054, 0.625], ["O", 0.9953, 0.0218, 0.9654], ["N", 0.4965, 0.0338, 0.8726], ["Si", 0.387, 0.0778, 0.8895], ["Zn", 0.4022, 0.2776, 0.9357], ["O", 0.2579, 0.9953, 0.759], ["Si", 0.7268, 0.5854, 0.682], ["N", 0.6364, 0.6293, 0.66], ["O", 0.2548, 0.3263, 0.7791], ["O", 0.8774, 0.1826, 0.9604], ["N", 0.1523, 0.8235, 0.9597], ["O", 0.0194, 0.5243, 0.9634], ["Si", 0.5972, 0.1675, 0.8518], ["Si", 0.9201, 0.9987, 0.9007], ["N", 0.5264, 0.6864, 0.7898], ["Zn", 0.9137, 0.709, 0.8143], ["Zn", 0.5537, 0.9018, 0.6407], ["Si", 0.4194, 0.0377, 0.6853], ["N", 0.5769, 0.3059, 0.7917], ["Zn", 0.1113, 0.0813, 0.8632], ["Si", 0.5768, 0.3301, 0.7139], ["N", 0.1967, 0.8475, 0.616], ["N", 0.3298, 0.1243, 0.9609], ["O", 0.2477, 0.6544, 0.7099], ["N", 0.3522, 0.6557, 0.9612], ["O", 0.6585, 0.1453, 0.8219], ["O", 0.7992, 0.2819, 0.7715], ["O", 0.1976, 0.6465, 0.7592], ["Si", 0.0043, 0.1957, 0.6274], ["N", 0.9828, 0.4555, 0.7252], ["O", 0.9993, 0.4768, 0.8651], ["Si", 0.1012, 0.5624, 0.8924], ["O", 0.0483, 0.9916, 0.7865], ["O", 0.7363, 0.0171, 0.6574], ["O", 0.9853, 0.1571, 0.7586], ["Zn", 0.4326, 0.555, 0.9393], ["Zn", 0.7033, 0.5859, 0.937], ["Si", 0.8537, 0.4533, 0.8514], ["Si", 0.4746, 0.5184, 0.6773], ["N", 0.6487, 0.7971, 0.6171], ["N", 0.1089, 0.793, 0.7983], ["Zn", 0.2028, 0.6103, 0.8415], ["O", 0.9033, 0.9631, 0.6831], ["Zn", 0.5304, 0.8224, 0.7668], ["Si", 0.8633, 0.4289, 0.7497], ["N", 0.0891, 0.42, 0.9114], ["Zn", 0.6519, 0.4645, 0.7671], ["N", 0.0245, 0.6298, 0.913], ["Si", 0.6228, 0.8181, 0.906], ["N", 0.4997, 0.4907, 0.6124], ["O", 0.5218, 0.4667, 0.9605], ["O", 0.3526, 0.372, 0.667], ["O", 0.2032, 0.6835, 0.6601], ["O", 0.8768, 0.2045, 0.6137], ["O", 0.6058, 0.6793, 0.9202], ["Zn", 0.5984, 0.9256, 0.7084], ["O", 0.4351, 0.9419, 0.963], ["O", 0.4035, 0.3704, 0.8247], ["N", 0.8132, 0.5089, 0.6646], ["O", 0.7808, 0.7858, 0.8228], ["O", 0.9965, 0.2086, 0.6609], ["O", 0.9404, 0.5505, 0.7729], ["Si", 0.4767, 0.8221, 0.9522], ["O", 0.1456, 0.3101, 0.9646], ["N", 0.5759, 0.4752, 0.6999], ["O", 0.4956, 0.8385, 0.9191], ["O", 0.7159, 0.5129, 0.9018], ["Si", 0.8363, 0.8494, 0.7092], ["O", 0.6797, 0.8107, 0.7147], ["O", 0.9217, 0.0309, 0.867], ["O", 0.757, 0.6471, 0.7818], ["Zn", 0.7808, 0.127, 0.7466], ["O", 0.4498, 0.2458, 0.7357], ["Zn", 0.1771, 0.503, 0.947], ["O", 0.3251, 0.9716, 0.9162], ["Si", 0.711, 0.2806, 0.8005], ["O", 0.713, 0.3692, 0.6183], ["Si", 0.1624, 0.3152, 0.9031], ["Si", 0.0123, 0.1655, 0.9518], ["Si", 0.6606, 0.3461, 0.9001], ["Si", 0.6273, 0.635, 0.6256], ["O", 0.3117, 0.384, 0.9196], ["Si", 0.298, 0.1054, 0.7341], ["Si", 0.3044, 0.971, 0.9489], ["O", 0.7825, 0.9072, 0.7771], ["Zn", 0.6435, 0.294, 0.6554], ["Zn", 0.3909, 0.3113, 0.8666], ["N", 0.8725, 0.6679, 0.9588], ["N", 0.0358, 0.1561, 0.9173], ["Zn", 0.9148, 0.4849, 0.6931], ["O", 0.9855, 0.0394, 0.6183], ["N", 0.4521, 0.8954, 0.6814], ["O", 0.6272, 0.8668, 0.9655], ["N", 0.5622, 0.206, 0.6889], ["Si", 0.0175, 0.658, 0.9468], ["O", 0.7669, 0.9617, 0.9124], ["O", 0.8335, 0.4059, 0.8192], ["Si", 0.1624, 0.2738, 0.7522], ["O", 0.1926, 0.1687, 0.7333], ["Zn", 0.9076, 0.6889, 0.8901], ["O", 0.9387, 0.9156, 0.7357], ["O", 0.4917, 0.2238, 0.842], ["N", 0.0018, 0.5624, 0.6174], ["O", 0.816, 0.1295, 0.707], ["N", 0.2567, 0.6623, 0.8769], ["O", 0.198, 0.2878, 0.872], ["Zn", 0.4135, 0.8388, 0.8764], ["Si", 0.8643, 0.0909, 0.6792], ["N", 0.7222, 0.3153, 0.8692], ["O", 0.3337, 0.1447, 0.6124], ["Zn", 0.8156, 0.9082, 0.6389], ["Zn", 0.894, 0.3282, 0.9255], ["O", 0.7936, 0.641, 0.6162], ["O", 0.7155, 0.2968, 0.9266], ["O", 0.1886, 0.4124, 0.7354], ["O", 0.3393, 0.0338, 0.6572], ["Zn", 0.7535, 0.8748, 0.8517], ["Si", 0.1562, 0.5409, 0.7329], ["Si", 0.1728, 0.6878, 0.6271], ["N", 0.4769, 0.256, 0.8993], ["Si", 0.3309, 0.7156, 0.6817], ["O", 0.5892, 0.9792, 0.7463], ["O", 0.5932, 0.8084, 0.8732], ["N", 0.7236, 0.4153, 0.7337], ["Si", 0.9403, 0.99, 0.7644], ["N", 0.9551, 0.8703, 0.9045], ["O", 0.4826, 0.0069, 0.6161], ["O", 0.4159, 0.6309, 0.6784]]}, "structure_after_r2scan": {"lattice_angstrom": [[9.567, 5.524, 0.0], [-9.567, 5.524, 0.0], [0.0, 0.0, 48.593]], "sites_fractional": [["Ga", 0.0025, 0.5074, 0.5788], ["Ga", 0.1684, 0.8344, 0.5777], ["Ga", 0.9993, 0.0057, 0.5789], ["Ga", 0.1685, 0.3374, 0.5764], ["Ga", 0.3298, 0.6658, 0.5766], ["Ga", 0.3342, 0.1649, 0.5748], ["Ga", 0.4986, 0.4984, 0.5752], ["Ga", 0.6651, 0.8307, 0.5789], ["Ga", 0.5005, 0.9997, 0.577], ["Ga", 0.6682, 0.3361, 0.5789], ["Ga", 0.8308, 0.6668, 0.576], ["Ga", 0.8385, 0.1732, 0.5773], ["N", 0.1646, 0.6689, 0.5629], ["N", 0.3347, 0.9987, 0.5629], ["N", 0.1662, 0.1671, 0.5641], ["N", 0.332, 0.5011, 0.5632], ["N", 0.5005, 0.8334, 0.5648], ["N", 0.5026, 0.3306, 0.5635], ["N", 0.6681, 0.6687, 0.5629], ["N", 0.8316, 0.0011, 0.565], ["N", 0.6685, 0.1694, 0.5656], ["N", 0.8326, 0.5008, 0.5644], ["N", 0.9994, 0.8374, 0.5661], ["N", 0.0037, 0.3418, 0.5641], ["Ga", 0.1659, 0.6666, 0.5238], ["Ga", 0.3335, 0.9992, 0.5235], ["Ga", 0.166, 0.1665, 0.5239], ["Ga", 0.3327, 0.5002, 0.5236], ["Ga", 0.5002, 0.8332, 0.5244], ["Ga", 0.5012, 0.333, 0.5237], ["Ga", 0.667, 0.6675, 0.5235], ["Ga", 0.8327, 0.9996, 0.5246], ["Ga", 0.6669, 0.1674, 0.5246], ["Ga", 0.8335, 0.4997, 0.5242], ["Ga", 0.0003, 0.8344, 0.5247], ["Ga", 0.0008, 0.3354, 0.5241], ["N", 0.0, 0.5, 0.5108], ["N", 0.1667, 0.8333, 0.5108], ["N", 0.0, 0.0, 0.5108], ["N", 0.1667, 0.3333, 0.5108], ["N", 0.3333, 0.6667, 0.5108], ["N", 0.3333, 0.1667, 0.5108], ["N", 0.5, 0.5, 0.5108], ["N", 0.6667, 0.8333, 0.5108], ["N", 0.5, 0.0, 0.5108], ["N", 0.6667, 0.3333, 0.5108], ["N", 0.8333, 0.6667, 0.5108], ["N", 0.8333, 0.1667, 0.5108], ["Ga", 0.0, 0.5, 0.4705], ["Ga", 0.1667, 0.8333, 0.4705], ["Ga", 0.0, 0.0, 0.4705], ["Ga", 0.1667, 0.3333, 0.4705], ["Ga", 0.3333, 0.6667, 0.4705], ["Ga", 0.3333, 0.1667, 0.4705], ["Ga", 0.5, 0.5, 0.4705], ["Ga", 0.6667, 0.8333, 0.4705], ["Ga", 0.5, 0.0, 0.4705], ["Ga", 0.6667, 0.3333, 0.4705], ["Ga", 0.8333, 0.6667, 0.4705], ["Ga", 0.8333, 0.1667, 0.4705], ["N", 0.1667, 0.6667, 0.4573], ["N", 0.3333, 1.0, 0.4573], ["N", 0.1667, 0.1667, 0.4573], ["N", 0.3333, 0.5, 0.4573], ["N", 0.5, 0.8333, 0.4573], ["N", 0.5, 0.3333, 0.4573], ["N", 0.6667, 0.6667, 0.4573], ["N", 0.8333, 1.0, 0.4573], ["N", 0.6667, 0.1667, 0.4573], ["N", 0.8333, 0.5, 0.4573], ["N", 0.0, 0.8333, 0.4573], ["N", 1.0, 0.3333, 0.4573], ["Ga", 0.1667, 0.6667, 0.4171], ["Ga", 0.3333, 1.0, 0.4171], ["Ga", 0.1667, 0.1667, 0.4171], ["Ga", 0.3333, 0.5, 0.4171], ["Ga", 0.5, 0.8333, 0.4171], ["Ga", 0.5, 0.3333, 0.4171], ["Ga", 0.6667, 0.6667, 0.4171], ["Ga", 0.8333, 1.0, 0.4171], ["Ga", 0.6667, 0.1667, 0.4171], ["Ga", 0.8333, 0.5, 0.4171], ["Ga", 0.0, 0.8333, 0.4171], ["Ga", 1.0, 0.3333, 0.4171], ["N", 0.0, 0.5, 0.4039], ["N", 0.1667, 0.8333, 0.4039], ["N", 0.0, 0.0, 0.4039], ["N", 0.1667, 0.3333, 0.4039], ["N", 0.3333, 0.6667, 0.4039], ["N", 0.3333, 0.1667, 0.4039], ["N", 0.5, 0.5, 0.4039], ["N", 0.6667, 0.8333, 0.4039], ["N", 0.5, 0.0, 0.4039], ["N", 0.6667, 0.3333, 0.4039], ["N", 0.8333, 0.6667, 0.4039], ["N", 0.8333, 0.1667, 0.4039], ["Ga", 0.0, 0.5, 0.3636], ["Ga", 0.1667, 0.8333, 0.3636], ["Ga", 0.0, 0.0, 0.3636], ["Ga", 0.1667, 0.3333, 0.3636], ["Ga", 0.3333, 0.6667, 0.3636], ["Ga", 0.3333, 0.1667, 0.3636], ["Ga", 0.5, 0.5, 0.3636], ["Ga", 0.6667, 0.8333, 0.3636], ["Ga", 0.5, 0.0, 0.3636], ["Ga", 0.6667, 0.3333, 0.3636], ["Ga", 0.8333, 0.6667, 0.3636], ["Ga", 0.8333, 0.1667, 0.3636], ["N", 0.1667, 0.6667, 0.3504], ["N", 0.3333, 1.0, 0.3504], ["N", 0.1667, 0.1667, 0.3504], ["N", 0.3333, 0.5, 0.3504], ["N", 0.5, 0.8333, 0.3504], ["N", 0.5, 0.3333, 0.3504], ["N", 0.6667, 0.6667, 0.3504], ["N", 0.8333, 1.0, 0.3504], ["N", 0.6667, 0.1667, 0.3504], ["N", 0.8333, 0.5, 0.3504], ["N", 0.0, 0.8333, 0.3504], ["N", 1.0, 0.3333, 0.3504], ["H", 0.3333, 1.0, 0.3294], ["H", 0.1667, 0.1667, 0.3294], ["H", 0.3333, 0.5, 0.3294], ["H", 0.5, 0.8333, 0.3294], ["H", 0.6667, 0.6667, 0.3294], ["H", 0.6667, 0.1667, 0.3294], ["H", 0.8333, 0.5, 0.3294], ["H", 0.0, 0.8333, 0.3294], ["H", 1.0, 0.3333, 0.3294], ["Ga", 0.0031, 0.5012, 0.0011], ["Ga", 0.1649, 0.8314, 0.9994], ["Ga", 0.0013, 0.0012, 0.0029], ["Ga", 0.1683, 0.3309, 0.0023], ["Ga", 0.3361, 0.663, 0.9999], ["Ga", 0.3317, 0.1605, 0.9982], ["Ga", 0.5058, 0.497, 0.9976], ["Ga", 0.6647, 0.8369, 0.0008], ["Ga", 0.4929, 0.9936, 0.0016], ["Ga", 0.6653, 0.3318, 0.0047], ["Ga", 0.8393, 0.6692, 0.9967], ["Ga", 0.8381, 0.1667, 0.9977], ["N", 0.1699, 0.6668, 0.0135], ["N", 0.3304, 0.9961, 0.0142], ["N", 0.1706, 0.1662, 0.0144], ["N", 0.3386, 0.4971, 0.0128], ["N", 0.4965, 0.8312, 0.015], ["N", 0.4985, 0.3296, 0.0132], ["N", 0.6706, 0.6685, 0.0111], ["N", 0.8328, 0.002, 0.0137], ["N", 0.6673, 0.1633, 0.0108], ["N", 0.8331, 0.499, 0.0127], ["N", 0.9999, 0.8327, 0.0135], ["N", 0.9995, 0.3335, 0.0136], ["Ga", 0.1682, 0.6678, 0.0533], ["Ga", 0.3319, 0.9993, 0.0536], ["Ga", 0.1679, 0.1666, 0.0539], ["Ga", 0.3347, 0.5001, 0.0531], ["Ga", 0.499, 0.8324, 0.0541], ["Ga", 0.4978, 0.3327, 0.0535], ["Ga", 0.6675, 0.6668, 0.0521], ["Ga", 0.8329, 0.0002, 0.0535], ["Ga", 0.6672, 0.165, 0.0533], ["Ga", 0.8345, 0.5017, 0.0536], ["Ga", 0.0, 0.8328, 0.0533], ["Ga", 0.9997, 0.3333, 0.0534], ["N", 0.0, 0.5, 0.0666], ["N", 0.1667, 0.8333, 0.0666], ["N", 0.0, 0.0, 0.0666], ["N", 0.1667, 0.3333, 0.0666], ["N", 0.3333, 0.6667, 0.0666], ["N", 0.3333, 0.1667, 0.0666], ["N", 0.5, 0.5, 0.0666], ["N", 0.6667, 0.8333, 0.0666], ["N", 0.5, 0.0, 0.0666], ["N", 0.6667, 0.3333, 0.0666], ["N", 0.8333, 0.6667, 0.0666], ["N", 0.8333, 0.1667, 0.0666], ["Ga", 0.0, 0.5, 0.1069], ["Ga", 0.1667, 0.8333, 0.1069], ["Ga", 0.0, 0.0, 0.1069], ["Ga", 0.1667, 0.3333, 0.1069], ["Ga", 0.3333, 0.6667, 0.1069], ["Ga", 0.3333, 0.1667, 0.1069], ["Ga", 0.5, 0.5, 0.1069], ["Ga", 0.6667, 0.8333, 0.1069], ["Ga", 0.5, 0.0, 0.1069], ["Ga", 0.6667, 0.3333, 0.1069], ["Ga", 0.8333, 0.6667, 0.1069], ["Ga", 0.8333, 0.1667, 0.1069], ["N", 0.1667, 0.6667, 0.1201], ["N", 0.3333, 1.0, 0.1201], ["N", 0.1667, 0.1667, 0.1201], ["N", 0.3333, 0.5, 0.1201], ["N", 0.5, 0.8333, 0.1201], ["N", 0.5, 0.3333, 0.1201], ["N", 0.6667, 0.6667, 0.1201], ["N", 0.8333, 1.0, 0.1201], ["N", 0.6667, 0.1667, 0.1201], ["N", 0.8333, 0.5, 0.1201], ["N", 0.0, 0.8333, 0.1201], ["N", 1.0, 0.3333, 0.1201], ["Ga", 0.1667, 0.6667, 0.1603], ["Ga", 0.3333, 1.0, 0.1603], ["Ga", 0.1667, 0.1667, 0.1603], ["Ga", 0.3333, 0.5, 0.1603], ["Ga", 0.5, 0.8333, 0.1603], ["Ga", 0.5, 0.3333, 0.1603], ["Ga", 0.6667, 0.6667, 0.1603], ["Ga", 0.8333, 1.0, 0.1603], ["Ga", 0.6667, 0.1667, 0.1603], ["Ga", 0.8333, 0.5, 0.1603], ["Ga", 0.0, 0.8333, 0.1603], ["Ga", 1.0, 0.3333, 0.1603], ["N", 0.0, 0.5, 0.1735], ["N", 0.1667, 0.8333, 0.1735], ["N", 0.0, 0.0, 0.1735], ["N", 0.1667, 0.3333, 0.1735], ["N", 0.3333, 0.6667, 0.1735], ["N", 0.3333, 0.1667, 0.1735], ["N", 0.5, 0.5, 0.1735], ["N", 0.6667, 0.8333, 0.1735], ["N", 0.5, 0.0, 0.1735], ["N", 0.6667, 0.3333, 0.1735], ["N", 0.8333, 0.6667, 0.1735], ["N", 0.8333, 0.1667, 0.1735], ["Ga", 0.0, 0.5, 0.2138], ["Ga", 0.1667, 0.8333, 0.2138], ["Ga", 0.0, 0.0, 0.2138], ["Ga", 0.1667, 0.3333, 0.2138], ["Ga", 0.3333, 0.6667, 0.2138], ["Ga", 0.3333, 0.1667, 0.2138], ["Ga", 0.5, 0.5, 0.2138], ["Ga", 0.6667, 0.8333, 0.2138], ["Ga", 0.5, 0.0, 0.2138], ["Ga", 0.6667, 0.3333, 0.2138], ["Ga", 0.8333, 0.6667, 0.2138], ["Ga", 0.8333, 0.1667, 0.2138], ["N", 0.1667, 0.6667, 0.227], ["N", 0.3333, 1.0, 0.227], ["N", 0.1667, 0.1667, 0.227], ["N", 0.3333, 0.5, 0.227], ["N", 0.5, 0.8333, 0.227], ["N", 0.5, 0.3333, 0.227], ["N", 0.6667, 0.6667, 0.227], ["N", 0.8333, 1.0, 0.227], ["N", 0.6667, 0.1667, 0.227], ["N", 0.8333, 0.5, 0.227], ["N", 0.0, 0.8333, 0.227], ["N", 1.0, 0.3333, 0.227], ["H", 0.3333, 1.0, 0.248], ["H", 0.1667, 0.1667, 0.248], ["H", 0.3333, 0.5, 0.248], ["H", 0.5, 0.8333, 0.248], ["H", 0.6667, 0.6667, 0.248], ["H", 0.6667, 0.1667, 0.248], ["H", 0.8333, 0.5, 0.248], ["H", 0.0, 0.8333, 0.248], ["H", 1.0, 0.3333, 0.248], ["O", 0.2602, 0.0639, 0.8708], ["Si", 0.1118, 0.6437, 0.7856], ["Si", 0.4428, 0.2516, 0.8124], ["Zn", 0.3989, 0.4966, 0.795], ["O", 0.8771, 0.6146, 0.8508], ["O", 0.1465, 0.5583, 0.8081], ["Zn", 0.9895, 0.8742, 0.9424], ["Si", 0.1905, 0.9624, 0.7886], ["Si", 0.8461, 0.5234, 0.6295], ["O", 0.3118, 0.0081, 0.7084], ["O", 0.3026, 0.0961, 0.8073], ["O", 0.8568, 0.7117, 0.6985], ["O", 0.1624, 0.3085, 0.6148], ["O", 0.2907, 0.6528, 0.6131], ["Si", 0.7108, 0.7527, 0.7922], ["Zn", 0.3465, 0.3313, 0.6298], ["Si", 0.3375, 0.0025, 0.6254], ["O", 0.0004, 0.0278, 0.9652], ["N", 0.5027, 0.0404, 0.8731], ["Si", 0.3911, 0.0849, 0.8888], ["Zn", 0.4087, 0.2848, 0.935], ["O", 0.2668, 0.9927, 0.759], ["Si", 0.7307, 0.5801, 0.6824], ["N", 0.6383, 0.6214, 0.6603], ["O", 0.2682, 0.3259, 0.778], ["O", 0.882, 0.1873, 0.96], ["N", 0.1577, 0.8308, 0.9595], ["O", 0.0264, 0.5312, 0.9632], ["Si", 0.6045, 0.1725, 0.8519], ["Si", 0.9303, 0.0071, 0.8995], ["N", 0.5363, 0.6887, 0.7893], ["Zn", 0.9234, 0.7138, 0.8138], ["Zn", 0.5599, 0.8992, 0.6421], ["Si", 0.4275, 0.0332, 0.6852], ["N", 0.5851, 0.3078, 0.7914], ["Zn", 0.1259, 0.1024, 0.86], ["Si", 0.5861, 0.325, 0.7141], ["N", 0.2005, 0.8447, 0.6163], ["N", 0.339, 0.1324, 0.961], ["O", 0.2571, 0.656, 0.7104], ["N", 0.3602, 0.6639, 0.9607], ["O", 0.6666, 0.1487, 0.8223], ["O", 0.8068, 0.2812, 0.7717], ["O", 0.2082, 0.642, 0.7597], ["Si", 0.0101, 0.1944, 0.6275], ["N", 0.9938, 0.4522, 0.7256], ["O", 0.0052, 0.4836, 0.8651], ["Si", 0.1077, 0.5691, 0.8921], ["O", 0.0566, 0.9889, 0.7858], ["O", 0.745, 0.0196, 0.6574], ["O", 0.9998, 0.1588, 0.7577], ["Zn", 0.4427, 0.5644, 0.9385], ["Zn", 0.7118, 0.5953, 0.936], ["Si", 0.8595, 0.4584, 0.8512], ["Si", 0.4779, 0.51, 0.6778], ["N", 0.6545, 0.7962, 0.6177], ["N", 0.119, 0.7922, 0.7983], ["Zn", 0.2102, 0.6111, 0.8417], ["O", 0.909, 0.9581, 0.6819], ["Zn", 0.5367, 0.8227, 0.7664], ["Si", 0.8737, 0.427, 0.7498], ["N", 0.0938, 0.426, 0.9113], ["Zn", 0.6637, 0.4686, 0.7669], ["N", 0.0301, 0.6361, 0.9127], ["Si", 0.6338, 0.8311, 0.9053], ["N", 0.501, 0.4893, 0.6125], ["O", 0.5291, 0.475, 0.9605], ["O", 0.3569, 0.3632, 0.6673], ["O", 0.2076, 0.6787, 0.6602], ["O", 0.8834, 0.2052, 0.6137], ["O", 0.6171, 0.6942, 0.9208], ["Zn", 0.6053, 0.9211, 0.7083], ["O", 0.4402, 0.9481, 0.9629], ["O", 0.4097, 0.3718, 0.8244], ["N", 0.8166, 0.5031, 0.6649], ["O", 0.7924, 0.7936, 0.8221], ["O", 0.005, 0.2068, 0.6609], ["O", 0.9506, 0.5499, 0.7727], ["Si", 0.485, 0.8309, 0.9517], ["O", 0.1494, 0.3153, 0.9645], ["N", 0.5803, 0.4686, 0.7002], ["O", 0.5073, 0.8516, 0.9189], ["O", 0.7206, 0.5194, 0.9013], ["Si", 0.8447, 0.8467, 0.7087], ["O", 0.6879, 0.8075, 0.714], ["O", 0.9338, 0.0393, 0.8659], ["O", 0.769, 0.6524, 0.7811], ["Zn", 0.7872, 0.1259, 0.7468], ["O", 0.4614, 0.2384, 0.736], ["Zn", 0.1848, 0.5112, 0.9462], ["O", 0.3303, 0.9806, 0.916], ["Si", 0.7189, 0.2828, 0.8007], ["O", 0.7171, 0.3672, 0.6181], ["Si", 0.1706, 0.3241, 0.9028], ["Si", 0.0173, 0.1712, 0.9511], ["Si", 0.6652, 0.3526, 0.8999], ["Si", 0.6298, 0.6322, 0.6261], ["O", 0.3183, 0.3927, 0.9199], ["Si", 0.3081, 0.101, 0.7339], ["Si", 0.3101, 0.9785, 0.9486], ["O", 0.7934, 0.9111, 0.7759], ["Zn", 0.6541, 0.2905, 0.6558], ["Zn", 0.4047, 0.3255, 0.8656], ["N", 0.8785, 0.6735, 0.9587], ["N", 0.0459, 0.1632, 0.9169], ["Zn", 0.9196, 0.4836, 0.6943], ["O", 0.9895, 0.0379, 0.618], ["N", 0.4589, 0.8895, 0.6807], ["O", 0.6338, 0.8765, 0.9659], ["N", 0.5703, 0.2007, 0.689], ["Si", 0.0234, 0.6641, 0.9464], ["O", 0.7779, 0.9759, 0.9111], ["O", 0.841, 0.4092, 0.8192], ["Si", 0.1754, 0.2732, 0.7511], ["O", 0.2055, 0.1675, 0.7322], ["Zn", 0.9133, 0.6966, 0.8889], ["O", 0.9491, 0.916, 0.7347], ["O", 0.4984, 0.227, 0.8419], ["N", 0.0049, 0.5608, 0.6173], ["O", 0.8275, 0.1252, 0.7076], ["N", 0.265, 0.6667, 0.8772], ["O", 0.2102, 0.3024, 0.8718], ["Zn", 0.4184, 0.8452, 0.876], ["Si", 0.8731, 0.0892, 0.6793], ["N", 0.7285, 0.3213, 0.8693], ["O", 0.3368, 0.1414, 0.6126], ["Zn", 0.8224, 0.9059, 0.6398], ["Zn", 0.8993, 0.3365, 0.9247], ["O", 0.7957, 0.6375, 0.6163], ["O", 0.7209, 0.3052, 0.9267], ["O", 0.2042, 0.4133, 0.7344], ["O", 0.3463, 0.0308, 0.6574], ["Zn", 0.7626, 0.8807, 0.851], ["Si", 0.1671, 0.539, 0.733], ["Si", 0.1759, 0.6843, 0.6274], ["N", 0.4819, 0.2637, 0.8987], ["Si", 0.3358, 0.7098, 0.6817], ["O", 0.595, 0.9787, 0.7456], ["O", 0.6027, 0.8164, 0.8727], ["N", 0.7359, 0.4149, 0.733], ["Si", 0.9516, 0.9913, 0.7634], ["N", 0.9561, 0.8735, 0.9043], ["O", 0.4863, 0.0042, 0.616], ["O", 0.4167, 0.6209, 0.6784]]}, "definitions": "The barrier for holes is the channel's valence edge less the insulator's, and that for electrons is the insulator's conduction edge less the channel's. By our own rule, the glass's valence edge passes over one filled level for every 20 anions, which in oxides usually puts it 0.2 to 0.7 eV under the highest, and with nitrogen can put it further. Its conduction edge passes over up to as many empty levels that are spread over fewer than ten atoms.", "run_times": ["r²SCAN and HSE06 on the channel's crystal (4 atoms): 11 s on 16 vCPUs (Intel Xeon).", "melt, quench and vibrations of the glass with PET-MAD, 6 runs (127 atoms): 2,992 to 5,861 s each on 4 vCPUs (AMD EPYC).", "r²SCAN relaxation of the glass in the DFT code, 6 runs (127 atoms): 244 to 773 s each on 16 vCPUs (AMD EPYC, Intel Xeon).", "levels of the glass in the DFT code, once with HSE06 and twice with dielectric-dependent PBE0, 6 runs (127 atoms): 293 to 656 s each on 16 vCPUs (AMD EPYC, Intel Xeon).", "melt and quench of the insulator on the channel with PET-MAD, 10 runs (312 atoms): 905 to 1,688 s each on 16 vCPUs (AMD EPYC, Intel Xeon).", "r²SCAN relaxation of the stack in the DFT code, 10 runs (402 atoms): 441 to 1,373 s each on 16 vCPUs (AMD EPYC, Intel Xeon)."]}